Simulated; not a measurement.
{"formula": "CaCrSi2O6", "space_group": "C2/c", "property": "lattice thermal conductivity", "of": {"temperature_K": 300}, "method": {"name": "harmonic phonons by finite displacements in r²SCAN+U", "program": "Our DFT code for the forces and phonopy 4.13 for the interpolation, with our own scripts for the force constants and sums", "known_error": "In our tests of r²SCAN, 11 of 136 crystals with a measured structure had an imaginary mode, and in 7 crystals whose lowest mode was at 20i to 73i cm⁻¹, VASP's lay within 9 cm⁻¹ of it."}, "notes": ["Wavevectors q are in the reciprocal axes of the conventional cell.", "The remaining notes are on the crystal's structure and ground state.", "In our tests on oxides, the gap in r²SCAN with a U missed measured ones by 0.5 eV on average, and was about as often too wide as too narrow.", "r²SCAN+U can choose the wrong magnetic order, or give one to a crystal that really has none."], "caution": "Some of these results are doubtful; see the notes after them.", "structure": {"cell": {"a": 9.955, "b": 9.253, "c": 5.216, "beta": 106.08}, "sites": [["Ca", "4e", 0, 0.1978, 0.25], ["Cr", "4e", 0, 0.5946, 0.25], ["Si", "8f", 0.2145, 0.0925, 0.7749], ["O", "8f", 0.1171, 0.4044, 0.137], ["O", "8f", 0.1386, 0.2408, 0.6736], ["O", "8f", 0.1548, 0.0217, 0.0164]], "relaxed_in": "r²SCAN+U (U = 1 eV on Cr)", "starting_structure": "a calculated one from the Materials Project"}, "values": {"conductivity_W_per_m_K": null}, "ground_state": {"method": "r²SCAN+U", "program": "our DFT code", "energy_above_hull_meV_per_atom": 77, "magnetic_order": "antiferromagnetic"}, "notes_on_the_results": {"notes": ["No conductivity was calculated, since the Boltzmann equation needs every phonon to be real.", "There are imaginary modes at 2 of the 6 wavevectors that were calculated. The lowest calculated mode is 141i cm⁻¹ at the zone-boundary point q = (1, 0, 0). It has 79% of its kinetic energy on O and 19% on Si. O moves furthest. So the crystal would distort at 0 K, unless zero-point motion prevents it. Heat can make such a structure stable, which harmonic phonons can't show.", "The remaining notes are on the crystal's structure and ground state.", "The lowest calculated mixture of competing phases rests on the fitted energy of Cr, with which that metal's compounds are usually off by 0.1 eV for each of its atoms, and seldom by over 0.3. Alloys and other metal-rich compounds of Cr are left out in r²SCAN+U, and one of them might lower the mixture."]}, "run_times": {"this_property": ["Our DFT code, r²SCAN+U single point, 139 runs (spin-polarised): from 15 s (40 atoms, 48 k-points) to 2.7 min (80 atoms, 24 k-points) on 16 vCPUs, summing to 2.9 h.", "Our DFT code, PBEsol+U single point, 3 runs (40 atoms, spin-polarised): from 6 s to 20 s (both of those: 24 k-points) on 16 vCPUs, summing to 35 s.", "Our DFT code, PBEsol+U search for the lowest filling of the orbitals (40 atoms, 6 k-points, spin-polarised, light settings): 2.0 min on 4 vCPUs (Intel Xeon).", "Our DFT code, PBEsol+U relaxation (40 atoms, 24 k-points, spin-polarised, 6 steps): 25 s on 16 vCPUs (Intel Xeon).", "Our DFT code, PBEsol+U single point with band energies, 2 runs (40 atoms, 84 k-points, spin-polarised): 34 s (bands at 22 k-points) and 64 s (bands at 81 k-points) on 16 vCPUs (Intel Xeon).", "Our DFT code, PBEsol+U DFPT permittivity and Born charges with their ground state (40 atoms, 45 k-points, further k-points of its own for the field's response, spin-polarised): 2.6 min on 16 vCPUs (Intel Xeon).", "phonopy, phonon spectrum and thermal properties from given force constants (20 atoms): 15 s on 4 vCPUs (Intel Xeon).", "phonopy, phonon density of states from given force constants (20 atoms): 5 s on 4 vCPUs (Intel Xeon).", "Together these used 48 vCPU-hours."]}}